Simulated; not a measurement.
{"formula": "Li2CrV(PO4)2(OH)2", "space_group": "P-1", "property": "magnetic ordering temperature, exchange couplings and magnons", "method": {"name": "r²SCAN+U (U = 1 eV on Cr and 1 eV on V) fit to collinear orders' energies, with a classical Monte Carlo", "program": "The DFT code and UppASD 6.0.2", "known_error": "On oxides and fluorides with a U it was mostly too low, and came within a quarter of the measured ordering temperature for 7 of 9 in our first test but only 1 of 11 in a second, where it gave 0.1 to 2 times the measured one, and it was far too high for a ferromagnetic iodide."}, "notes": ["These values belong to the calculated collinear order, which may well not be the real one, and another order would have others.", "The couplings are from the energies of collinear orders, with the relaxed crystal held. 27 runs were made, in cells of up to 36 atoms. The k-meshes have 30 to 60 points.", "The model leaves out anisotropy, which can hold a collinear order against a small gain.", "The Curie–Weiss temperature is much rougher than an ordering temperature, and can have the wrong sign where couplings compete.", "A coupling's neighbours are the number of such pairs that an atom of its first site has, on average.", "With a U the couplings and magnons may still be too strong. Classical spins order too low, which can hide that in the temperature.", "The remaining notes are on the crystal's structure and ground state.", "In our tests on oxides, the gap in r²SCAN with a U missed measured ones by 0.5 eV on average, and was about as often too wide as too narrow.", "r²SCAN+U can choose the wrong magnetic order, or give one to a crystal that really has none."], "caution": "Some of these results are doubtful; see the notes after them.", "values": {"curie_temperature_K": null, "mean_field_temperature_K": null, "curie_weiss_temperature_K": 38, "model_keeps_the_order": false, "magnon_bandwidth_meV": null, "mean_spins_with_what_they_induce_μB": {"Cr": 3.0, "V": 2.0}, "chief_couplings": [{"pair": "Cr–V", "distance_Å": 3.62, "neighbours": 2, "J_meV": 5.17}, {"pair": "Cr–V", "distance_Å": 5.22, "neighbours": 2, "J_meV": 0.24}, {"pair": "Cr–V", "distance_Å": 5.52, "neighbours": 2, "J_meV": 0.1}, {"pair": "Cr–V", "distance_Å": 6.11, "neighbours": 2, "J_meV": 0.15}, {"pair": "Cr–Cr", "distance_Å": 5.11, "neighbours": 2, "J_meV": -0.08}, {"pair": "Cr–Cr", "distance_Å": 5.32, "neighbours": 2, "J_meV": -0.56}, {"pair": "Cr–Cr", "distance_Å": 7.25, "neighbours": 2, "J_meV": 0.04}, {"pair": "Cr–Cr", "distance_Å": 7.38, "neighbours": 2, "J_meV": -0.01}, {"pair": "V–V", "distance_Å": 5.11, "neighbours": 2, "J_meV": 0.21}, {"pair": "V–V", "distance_Å": 5.32, "neighbours": 2, "J_meV": 0.02}, {"pair": "V–V", "distance_Å": 6.87, "neighbours": 2, "J_meV": -0.02}, {"pair": "V–V", "distance_Å": 7.25, "neighbours": 2, "J_meV": -0.05}, {"pair": "V–V", "distance_Å": 7.38, "neighbours": 2, "J_meV": 0.01}]}, "structure": {"cell": {"a": 5.113, "b": 5.315, "c": 7.248, "alpha": 106.4, "beta": 109.02, "gamma": 97.6}, "sites": [["Li", "2i", 0.2557, 0.6064, 0.6761], ["Cr", "1a", 0, 0, 0], ["V", "1b", 0, 0, 0.5], ["H", "2i", 0.3576, 0.0656, 0.8478], ["P", "2i", 0.321, 0.6351, 0.2672], ["O", "2i", 0.1115, 0.6574, 0.3819], ["O", "2i", 0.1606, 0.9555, 0.7792], ["O", "2i", 0.2637, 0.7869, 0.113], ["O", "2i", 0.3085, 0.3363, 0.1617], ["O", "2i", 0.3717, 0.2503, 0.571]], "relaxed_in": "r²SCAN+U (U = 1 eV on Cr and 1 eV on V)", "starting_structure": "a calculated one from the Materials Project"}, "ground_state": {"method": "r²SCAN+U", "program": "dft", "energy_above_hull_meV_per_atom": 2, "magnetic_order": "ferromagnetic", "kind_of_order_is_decided_in_this_method": false}, "notes_on_the_results": {"notes": ["They are fitted to E = −Σ J e·e over pairs of unit vectors, so a positive J favours parallel spins. There are 16 couplings, out to 7.4 Å, which take in those of longer bonds. Of the couplings, 3 are too small to tell from none, and taken as none. The fit has no separate term for 2 bonds within that reach, the shortest at 7.17 Å, so their couplings are either missing or taken in by others. The fit misses the energies by 0.00 meV per spin, where those energies span 11 meV per spin.", "All of one atom's couplings add up to: Cr +10.1, V +11.7 meV.", "Cooled in UppASD, the model ends in a spiral or canted state, 0.07 meV per spin below this order. That gain is 1.2% of the cooled state's energy. In that state the Cr–Cr pairs at 5.32 Å that are parallel in this order have a mean cosine of −0.50, and the Cr–V pairs at 5.52 Å that are parallel in this order have a mean cosine of −0.50.", "In a classical Monte Carlo (UppASD) the cooled state orders at 11 K, against 43 K in mean field. Since that state isn't the collinear order that was calculated, neither of its temperatures is given as a value. In one direction its order has next to no stiffness, since its layers or chains are hardly coupled or since couplings cancel, and a lone layer or chain of such spins never quite orders. So the Monte Carlo's figure is only an estimate: the temperature at which the order spreads across the finite sample that was simulated, or across one of its layers. Whether and where the real crystal orders would depend on its anisotropy and on quantum fluctuations, which are left out.", "With the same couplings, quantum spins that all had one S would have mean-field and Curie–Weiss temperatures (S + 1)/S times as large as these classical ones. But the model's moments differ in size, and if the real spins do too, no such factor holds.", "The remaining notes are on the crystal's structure and ground state.", "The magnetic order is undecided, since the lowest states are too close to rank with confidence."]}, "run_times": {"this_property": ["r²SCAN+U single point, 27 runs (spin-polarised): from 10 s (18 atoms, 60 k-points) to 35 s (36 atoms, 36 k-points) on 16 vCPUs, summing to 9.9 min.", "UppASD, classical Heisenberg Monte Carlo temperature scan with the model's ground state (2 spins and 17 couplings per cell, supercells of some thousands of spins): 26 s on 16 vCPUs (AMD EPYC).", "Together these used 2.8 vCPU-hours."]}}